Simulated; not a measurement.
{"formula": "Sr5Nb4O15", "space_group": "P-3m1", "property": "Seebeck coefficient against doping and temperature", "of": {"carriers": "electrons"}, "method": {"name": "Boltzmann equation at a constant relaxation time, on r²SCAN's bands with spin–orbit coupling", "program": "The DFT code and BoltzTraP2 26.3.1", "known_error": "In our only tests with gaps over 1 eV in r²SCAN, on three oxides and TiCoSb, whose gaps reach 2.2 eV, it fell short of all 14 measured coefficients, typically by a third. Our checks add no k-points between the lines that a note describes, so a value can occasionally be off by several times what they show, above all where many bands cross near an edge, as in a supercell."}, "notes": ["Each mass is that of one parabolic band with as many electrons and the same conductivity or Seebeck coefficient.", "While one sign of carrier conducts, the coefficient depends on how the relaxation time changes with energy, and not on its length. The second set of values has scattering in proportion to the density of states, which in doped crystals missed measurements by more, nearly always falling short, and sometimes had the wrong sign.", "Doping only moves the Fermi level in the static crystal's bands, which is crude at 10²¹ per cm³. Phonon drag and polarons are left out, and whether the crystal can be so doped or so heated isn't calculated.", "The remaining notes are on the crystal's structure and ground state.", "In a wide-gap oxide of Ti, V, Nb, Ta, Mo or W, the gap in r²SCAN is typically 0 to 15% below the measured edge of absorption, by our tests."], "caution": "Some of these results are doubtful; see the notes after them.", "values": {"net_doping_per_cm3": [1e+18, 1e+19, 1e+20, 1e+21], "seebeck_coefficient_microvolt_per_K": {"300 K": [-556, -362, -200, -117], "600 K": [-725, -528, -338, -169], "900 K": [-784, -586, -389, -198]}, "seebeck_coefficient_with_scattering_by_density_of_states_microvolt_per_K": {"300 K": [-452, -257, -89, -58], "600 K": [-601, -404, -221, -123], "900 K": [-706, -509, -319, -177]}, "seebeck_coefficient_by_axis_microvolt_per_K": {"a": {"300 K": [-560, -366, -204, -118], "600 K": [-728, -530, -340, -170], "900 K": [-785, -587, -390, -199]}, "c": {"300 K": [-469, -272, -92, -88], "600 K": [-609, -412, -227, -101], "900 K": [-682, -484, -290, -117]}}, "conductivity_over_relaxation_time_1e18_per_ohm_m_s": {"300 K": [0.017, 0.17, 1.4, 13], "600 K": [0.014, 0.14, 1.4, 13], "900 K": [0.013, 0.13, 1.3, 13]}, "conductivity_over_relaxation_time_by_axis_1e18_per_ohm_m_s": {"a": {"300 K": [0.025, 0.24, 2.1, 20], "600 K": [0.02, 0.2, 2.0, 20], "900 K": [0.02, 0.2, 2.0, 19]}, "c": {"300 K": [0.0025, 0.024, 0.14, 0.46], "600 K": [0.00085, 0.0084, 0.071, 0.38], "900 K": [0.00049, 0.0048, 0.045, 0.31]}}, "fermi_level_above_the_conduction_band_bottom_eV": {"300 K": [-0.1, -0.04, 0.03, 0.15], "600 K": [-0.28, -0.16, -0.03, 0.12], "900 K": [-0.48, -0.3, -0.12, 0.09]}, "conductivity_mass_in_electron_masses": {"300 K": [1.6, 1.7, 2.0, 2.1], "600 K": [2.0, 2.0, 2.1, 2.1], "900 K": [2.1, 2.1, 2.1, 2.2]}, "seebeck_mass_in_electron_masses": {"300 K": [1.6, 1.7, 2.1, 4.4], "600 K": [3.0, 3.0, 3.2, 3.6], "900 K": [3.2, 3.2, 3.2, 3.2]}, "highest_power_factor_over_relaxation_time_1e10_W_per_m_K2_s": {"300 K": 18, "600 K": 38, "900 K": 51}, "doping_at_that_power_factor_per_cm3": {"300 K": 1e+21, "600 K": 1e+21, "900 K": 1e+21}, "seebeck_coefficient_at_that_power_factor_microvolt_per_K": {"300 K": -117, "600 K": -169, "900 K": -198}, "gap_of_these_bands_eV": 3.13}, "structure": {"cell": {"a": 5.666, "c": 11.502}, "sites": [["Sr", "1a", 0, 0, 0], ["Sr", "2d", "1/3", "2/3", 0.2183], ["Sr", "2d", "1/3", "2/3", 0.5629], ["Nb", "2c", 0, 0, 0.321], ["Nb", "2d", "1/3", "2/3", 0.894], ["O", "3e", 0.5, 0, 0], ["O", "6i", 0.1656, 0.8344, 0.8062], ["O", "6i", 0.169, 0.831, 0.3917]], "relaxed_in": "r²SCAN", "starting_structure": "a guess, made by putting other elements into another crystal's structure, and relaxing or resizing it with learned potentials"}, "ground_state": {"method": "r²SCAN", "program": "dft", "energy_above_hull_meV_per_atom": 15, "magnetic_order": "none"}, "notes_on_the_results": {"notes": ["The bands have a gap of 3.13 eV, against a gap of 3.14 eV without spin–orbit coupling.", "Within 0.3 eV of their bottom, the conduction bands have minima at Γ (one valley), at A (one valley, 0.10 eV higher) and at A (one valley, 0.17 eV higher). Valleys with a barrier of under 15 meV between them count as one. Where two bands cross, the interpolation can make the crossing look like a valley.", "The sums count the calculated bands' states within 1.2 eV of the band edges, with BoltzTraP2's limit on the Fermi function's argument (fd._FD_XMAX) set to 60. For the second set, our script finds the mean squared velocity at each energy in bins of 0.005 meV, on up to eight randomly shifted k-meshes.", "BoltzTraP2 interpolated the bands from 116 k-points that symmetry leaves distinct, and misses further points near the edges by about 4 meV. The crystal's lattice planes lie up to 11.5 Å apart, so each k-point near a band edge was put on a line of 16 across the zone, at right angles to those planes. As a check, the sums were repeated with lines of half as many, and with a Fourier series that is smoother from one line to the next, each time with other random shifts. That changes the given tables of Seebeck coefficients and conductivities by 5% or less, with a coefficient's size taken as at least 86 μV/K and at most 500.", "The values without an axis are for grains of all orientations side by side. It can conduct under 5% as well along c as it does at best, so the coefficient there is of little use.", "The highest power factor is sought among the dopings of 10¹⁷ to 10²¹ per cm³ that give the coefficient the carriers' own sign, and leave the Fermi level within 0.5 eV of the gap. At 300, 600 and 900 K it is still rising at one of those limits.", "The remaining notes are on the crystal's structure and ground state.", "The crystal lies 15 meV per atom above another structure of this formula, a measured one (COD 8101224) in space group P-3c1."]}, "run_times": {"this_property": ["r²SCAN+SOC single point with band energies, 2 runs (24 atoms, 36 k-points): 22 s (bands at 28 k-points) and 24 s (bands at 38 k-points) on 16 vCPUs (AMD EPYC).", "r²SCAN+SOC single point with band energies (24 atoms, 36 k-points, bands at 84 k-points): 2.1 min on 16 vCPUs (Intel Xeon).", "BoltzTraP2, band interpolation and Boltzmann transport, 3 runs (24 atoms, 20 bands): from 33 s (60 irreducible k-points) to 47 s (116 irreducible k-points) on 4 vCPUs (AMD EPYC), summing to 2.0 min.", "BoltzTraP2, band interpolation and search for valleys (24 atoms, 20 bands, 38 irreducible k-points): 2 s on 4 vCPUs (Intel Xeon).", "Together these used 54 vCPU-minutes."]}}